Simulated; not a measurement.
{"formula": "PbSe", "space_group": "Fm-3m", "property": "refractive index and optical absorption", "method": {"name": "r²SCAN+rVV10 by independent particles, moved to HSE06's gap, without excitons, local fields, phonons or spin–orbit coupling", "program": "dft", "known_error": "In our test on PbTe, whose gap spin–orbit coupling nearly closes, this method falsely made it a solar cell of 28% efficiency."}, "notes": ["If p, d or f levels of Pb form a band edge, spin–orbit coupling mixes them, which can brighten a weak or forbidden transition, though not one that parity forbids.", "The onsets share the error of HSE06's gap. In our tests on 56 compounds of Tl, Pb or Bi, HSE06 without spin–orbit coupling missed the measured gap by 0.5 eV on average, and was usually too wide.", "The remaining notes are on the crystal's structure and ground state.", "Without spin–orbit coupling, the gap in r²SCAN+rVV10 of a compound of Pb, Bi or Po can be far wider than the real one, as it is in PbTe and Bi₂Te₃.", "With spin–orbit coupling a gap in r²SCAN+rVV10 is usually too narrow, so it needn't be nearer the real one than the gap without."], "caution": "Some of these results are doubtful; see the notes after them.", "structure": {"cell": {"a": 6.14}, "sites": [["Pb", "4a", 0, 0, 0], ["Se", "4b", 0.5, 0.5, 0.5]], "relaxed_in": "r²SCAN+rVV10", "starting_structure": "a guess, made by putting other elements into a known structure and scaling its cell"}, "values": {"refractive_index_at_long_wavelengths": 4.1, "electronic_permittivity": 16.8, "refractive_index_at_589_nm": 5.34, "abbe_number": null, "onset_of_direct_absorption_at_1_per_μm_eV": 0.94, "onset_above_band_gap_eV": 0.22, "onset_of_direct_absorption_at_10_per_μm_eV": 1.77, "direct_absorption_at_589_nm_per_μm": 22, "efficiency_of_an_ideal_solar_cell_0.5_μm_thick_by_direct_absorption_percent": 20.9}, "measured": ["The measured electronic permittivity is 23, from the refractive index (quoted by Egerton, thesis, 1968).", "Measured: electronic permittivity 22.9.", "Measured: electronic permittivity 22.9 (NaCl type, 300 K).", "Measured: refractive index 4.74 (at 10420 nm).", "Measured: refractive index 4.7."], "ground_state": {"method": "r²SCAN+rVV10", "program": "dft", "energy_above_hull_meV_per_atom": 0, "magnetic_order": "none"}, "notes_on_the_results": {"notes": ["Spin–orbit coupling takes much of HSE06's gap, so this spectrum, which lacks it, may be far from the real one.", "Every transition is moved up by 0.16 eV, which makes the least direct gap 0.72 eV, as in HSE06. That is also its band gap.", "The transition across r²SCAN+rVV10's least direct gap, at L, is weak: its Kane energy 2|p|²/m is 0.86 eV, as a mean over polarisations. The first transition at that point whose mean Kane energy is 1 eV or more lies 1.36 eV higher.", "Up to 8 eV, the mean ε₂, smoothed, has peaks of 44 at 3.0 eV and 3.8 at 7.5 eV.", "Light of 589 nm lies above the direct gap, so the index there is the real part of a complex one, which we haven't tested and which can change fast with the wavelength. The index rises by 0.7039 from 656 to 486 nm, for an Abbe number of 6.2, which doesn't count, since the crystal absorbs at or near those wavelengths.", "Sunlight (AM1.5G) offers 59.5 mA/cm² above the band gap of 0.72 eV, of which a film 500 nm thick on a mirror, with no reflection at its front, absorbs 51.5. With only the radiative loss of a perfect absorber with that gap, a film's efficiency would be 20.9%.", "Spin–orbit coupling, which is left out, narrows the least direct gap by 0.57 eV, and may move the onsets by as much. A solar cell's efficiency could be far from this one.", "Spin–orbit coupling may invert these bands, which would make this spectrum's edge false.", "The remaining notes are on the crystal's structure and ground state.", "The crystal's relaxation began in space group R3m with 2 atoms in the primitive cell, and ended within 0.03 Å of the higher symmetry of space group Fm-3m.", "The crystal's strongest bonds, judged by their lengths, formed layers before its relaxation, and now form a three-dimensional network.", "An estimate puts this formula's other structure higher. It rests on a stored DFT result in the DFT code's r²SCAN+rVV10."]}, "run_times": {"this_property": ["HSE06 single point (2 atoms, 6×6×6 k-mesh): 16 s on 16 vCPUs (AMD EPYC).", "r²SCAN+rVV10 single point with independent-particle optics, 2 runs (2 atoms, 8×8×8 k-mesh): 9 s (1 k-point for the optics, 5 empty bands) and 61 s (12 empty bands) on 4 vCPUs (AMD EPYC).", "Together these used 8.9 vCPU-minutes."]}}